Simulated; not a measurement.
{"formula": "MoMnGaC", "space_group": "P-6m2", "property": "altermagnetism and spin splitting", "method": {"name": "r²SCAN", "program": "dft", "known_error": "Its classing of a given order agreed with a second analysis for all 137 antiferromagnets in our tests, and r²SCAN overstated the largest splitting by 40% in the one metal that we set against photoemission (Yang et al., arXiv:2405.12575)."}, "notes": ["The remaining notes are on the crystal's structure and ground state.", "r²SCAN can give a metal moments that are too large, or that the real one lacks, and can choose the wrong order."], "values": {"is_altermagnet": true, "largest_spin_moment_within_a_sphere_μB": 2.45, "wave_type": "g", "mean_splitting_in_the_top_1_eV_of_filled_states_eV": 0.042, "mean_splitting_in_the_bottom_1_eV_of_empty_states_eV": 0.029, "largest_splitting_in_those_filled_states_eV": 0.278, "largest_spin_polarisation_of_a_current_percent": 0, "is_clearly_below_other_sorts_of_order": false, "best_other_order_less_best_altermagnet_meV_per_magnetic_atom": null}, "structure": {"cell": {"a": 2.981, "c": 12.835}, "sites": [["Mo", "2g", 0, 0, 0.3323], ["Mn", "2h", "1/3", "2/3", 0.1577], ["Ga", "1a", 0, 0, 0], ["Ga", "1d", "1/3", "2/3", 0.5], ["C", "2i", "2/3", "1/3", 0.2366]], "relaxed_in": "r²SCAN", "starting_structure": "a calculated one from the Open Quantum Materials Database"}, "ground_state": {"method": "r²SCAN", "program": "dft", "energy_above_hull_meV_per_atom": 65, "magnetic_order": "antiferromagnetic"}, "notes_on_the_results": {"notes": ["In the calculated order, spins are parallel out to 2.98 Å, and opposed in all of the Mn–Mn pairs at 4.05 Å and in all at 5.03 Å. The real crystal's pattern can be another.", "It is an altermagnet, of g-wave type. No translation or inversion takes one spin's atoms to the other's, but a sixfold rotoinversion does. So the two spins' bands are split, with a sign that changes across four surfaces through Γ. Of the orders that were searched, the best that isn't an altermagnet came out no higher than it. That compares the best order of each sort on the structure and k-points of the search's rougher runs, and so leaves out what each gains by relaxing. The two oppose about the same shares of the near pairs of spins, so a list of orders by those shares may show them as one. An order that alternates from cell to cell is no altermagnet. For each of the 3 distinct ways to double the cell, the one that is most like this order was also run, with no atom moved from this order's own relaxed structure. The lowest of those, which alternates across the (001) planes, lies within 4 meV per Mn of it, which is too close to rank.", "The splittings leave out spin–orbit coupling, and are between each band and the same band of the other spin at its k-point. A mean splitting is over a mesh of 1,009 k-points that is skewed to keep off the planes where symmetry allows no splitting. The largest splitting found in the top 1 eV of the filled states is 0.28 eV, between −0.23 and +0.05 eV from the Fermi level, at a point near k = (0.23, 0, 0.26). Bands are paired in order of energy, which understates a splitting where they cross. By its symmetry, a current is unpolarised in every direction. Here k is in the reciprocal axes of the conventional cell."]}, "run_times": {"this_property": ["r²SCAN single point with band energies (8 atoms, 1,156 k-points, bands at 504 k-points, spin-polarised): 35 s on 16 vCPUs (Intel Xeon).", "r²SCAN single point (8 atoms, 784 k-points, spin-polarised): 16 s on 4 vCPUs (AMD EPYC).", "r²SCAN single point, 3 runs (16 atoms, 392 k-points, spin-polarised): 13 to 29 s each on 16 vCPUs, summing to 56 s.", "Together these used 25 vCPU-minutes."]}}